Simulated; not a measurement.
{"formula": "TlCdO(PO4)", "space_group": "C2/c", "property": "orbital make-up of the electronic states", "method": {"name": "r²SCAN, with Löwdin's projections of the states", "program": "our DFT code", "known_error": "In our tests on 61 crystals, our DFT code and VASP agreed within 0.05 eV on a centre and 1 point on a share nine times in ten, but another choice of orbitals often changes a share by 10 to 60% of itself, and typically moves a centre by 0.1 eV, or by 0.3 for an early metal's d and 0.7 for a metal's p."}, "notes": ["Our DFT code projects the states on free atoms' orbitals, made orthogonal by Löwdin's method, and our own script averages over energy, so counts and shares are approximate.", "A shell's centre is the mean energy of the middle 80% of its filled states, over all its element's atoms, and its marks are the means around their 10% and 90% points. Its count includes its share of the bonds, so a formally empty shell has one too.", "What a shell has below the lowest energy that is counted, as in the 2s bands of N, O and F, is left out, so its count can be short.", "In our tests against measurement (in arXiv:1505.05245 and arXiv:2007.11150), r²SCAN put the d states of Zn and Cd 1.6 to 3.2 eV too high.", "Energies are from the valence-band top, and states are counted down to −12 eV, or −17 for Tl 6s and Cd 4d. A shell may have gaps between its marks, so its centre is a mean and needn't be a level. Weight in a distant band can pull a mark far out, and the centre too.", "The shares of the highest filled and the lowest empty state are means over any states that are degenerate with them. Those within 0.3 eV can differ, since a flatter band nearby can outweigh that state.", "These states are calculated without spin–orbit coupling, which would split Tl 6p.", "The remaining notes are on the crystal's structure and ground state.", "The gap of an oxide of Zn, Cd, In or tetravalent Sn in r²SCAN is often half the real one."], "caution": "Some of these results are doubtful; see the notes after them.", "structure": {"cell": {"a": 7.022, "b": 8.961, "c": 7.18, "beta": 111.07}, "sites": [["Tl", "4a", 0, 0, 0], ["Cd", "4e", 0, 0.343, 0.25], ["P", "4e", 0, 0.6689, 0.25], ["O", "4e", 0, 0.108, 0.25], ["O", "8f", 0.1171, 0.233, 0.6501], ["O", "8f", 0.1461, 0.4381, 0.9086]], "relaxed_in": "r²SCAN", "starting_structure": "a calculated one from the Alexandria database"}, "values": {"filled_shells": {"Tl 6s": {"electrons_per_atom": 0.8, "centre_eV": -5.52, "lower_mark_eV": -8.1, "upper_mark_eV": -2.4}, "Tl 6p": {"electrons_per_atom": 0.7, "centre_eV": -4.1, "lower_mark_eV": -7.6, "upper_mark_eV": -1.5}, "Cd 4d": {"electrons_per_atom": 9.9, "centre_eV": -6.74, "lower_mark_eV": -7.1, "upper_mark_eV": -5.4}, "P 3p": {"electrons_per_atom": 1.1, "centre_eV": -4.95, "lower_mark_eV": -6.8, "upper_mark_eV": -2.9}, "O 2p": {"electrons_per_atom": 5.0, "centre_eV": -2.72, "lower_mark_eV": -6.5, "upper_mark_eV": -0.6}}, "shares_within_0.3_eV_of_the_valence_band_top_percent": {"O 2p": 91, "Tl 6s": 1, "Cd 4d": 1, "the rest": 6}, "shares_within_0.3_eV_of_the_conduction_band_bottom_percent": {"Tl 6s": 32, "O 2p": 13, "Tl 6p": 1, "the rest": 53}, "shares_of_the_highest_filled_state_percent": {"O 2p": 90, "Cd 4d": 1, "Tl 6s": 1, "the rest": 7}, "shares_of_the_lowest_empty_state_percent": {"Tl 6s": 32, "O 2p": 10, "the rest": 58}}, "ground_state": {"method": "r²SCAN", "program": "our DFT code", "energy_above_hull_meV_per_atom": 43, "magnetic_order": "none"}, "notes_on_the_results": {"notes": ["The rest of the states lies in shells that aren't named, such as most elements' outer s, or in no orbital, as between the atoms. At the conduction-band bottom it is so large that the named shells are a poor description. Most metals' empty p shells aren't projected on, so their neighbours' counts and shares take in part of that weight."]}, "run_times": {"this_property": ["Our DFT code, r²SCAN single point with density of states (16 atoms, 100 k-points, 1,089-point k-mesh for the density of states): 41 s on 16 vCPUs (Intel Xeon)."]}}